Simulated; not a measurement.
{"step": "Si• + NH₃ → Si–NH₂ + H", "site": "a dangling bond on Si, backed by three Si", "place": "0.6 Å into the Si from interface 4, the lower (001) face of Si under SiO₂", "stack": "HfO₂/SiO₂ on Si(001)", "series": ["a molecule that passivates one dangling bond and frees an H atom (at H116, a dangling bond on Si, backed by three Si) in a stack of HfO₂/SiO₂ on Si(001), by the molecule", "the step X• + NH₃ → X–NH₂ + H (X is the site's own atom), at the dangling bonds in a stack of HfO₂/SiO₂ on Si(001)", "X• + NH₃ → X–NH₂ + H (X is the site's own atom), at the dangling bond that H116 leaves in a stack of HfO₂/SiO₂ on Si(001), and in stacks of the same bonding, by the channel's share of Ge"], "model": "The clean cell has 289 atoms and is 10.9 × 10.9 Å in the plane. It repeats 16 Å of Si, 6 Å of amorphous SiO₂, 10 Å of amorphous HfO₂ and 6 Å of amorphous SiO₂, with no vacuum. The cell is a periodic stack of 16 Å of Si(001), at its own r²SCAN lattice in the plane, and 10 Å of amorphous HfO₂, of about 9.5 g/cm³, with 6 Å of amorphous SiO₂ between them on each side. The channel's two faces have 24 Si–O and 4 Si–H bonds, and 2 Si–Si between their own atoms. The film has just enough oxygen to close every shell. The learned potentials NEP89 and PET-MAD melted the film and cooled it over about 160 ps, with restraints that kept the faces' chosen bonds, the layers and a small dipole, and kept it from crystallising. It was chosen from several such quenches for a clean gap and a weak field in the channel, in r²SCAN. r²SCAN made and undid 24 defects in it, to let it settle, and relaxed its atoms and its period. A real interface has many local structures, and this is only one model.", "method": "Plane-wave PAW DFT in our DFT code, with waves that fade out about a cutoff of 510 eV and end at 561, the one k-point (¼, ¼, ¼) and 0.01 eV of Gaussian smearing. A model of springs sketched routes for this step, with its possible partners and the sides from which they meet. PET-MAD and another learned potential followed those, and proposed 8 routes. The meta-GGA r²SCAN took a single point at each one's top, and relaxed the ends of each, with all atoms free in a fixed lattice. It ran a climbing-image nudged elastic band of five inner images on 3 of them, and the one with about the lowest top is given, with a preference for the named bonds and for low ends. The screened hybrid HSE06 then relaxed that route's ends and band again. The values in the double range-separated hybrid HISS and the long-range corrected hybrid LC-ωPBE are single points on HSE06's structures. The values in r²SCAN+rVV10 and the GGA RPBE are single points on r²SCAN's structures. The periodic images of each stage's fitted dipole are removed by this study's own model of layered dielectrics. Every functional's start, top and end were solved with a search for lower electronic states. This is one step at one site of one model, and another mechanism can be lower. The energies have no vibrations, tunnelling or temperature.", "known_errors": "Against 10 measured activation energies of H₂'s reaction with dangling bonds and of the H's loss, with zero-point terms, HSE06 was 0.35 eV off on average (16% of their size). That missed our marks, but beat predicting no change between like cases. The others' mean misses were: HISS 0.36 eV (17%), r²SCAN 0.39 eV (18%). At the Si and Ge of a channel, its barriers counted from H₂ in the gas were on average 0.33 eV too low (21%), and its energies to free an H atom 0.48 eV too high (18%). Some of the measured barriers count from H₂ dissolved in the oxide, which could move that first error by 0.1 eV (6%) either way. Those are all in Si, SiGe, SiC or SiO₂, and no other material's, passivant's or step's energy was checked. In 162 cases drawn at random, a wider search from another seed found a top over 0.1 eV lower in r²SCAN for 11, by up to 1.05 eV (65% of its barrier). In 124 cases, VASP's r²SCAN barrier on the same structures differed by 0.01 eV on average (0.9%). A site alone was relaxed once from the clean stack's structure, with no search for lower forms. ", "notes": ["In HSE06 the step between the relaxed ends differs from its name, as Si131–N290 also forms and Si6–N290 is bonded at both ends.", "In HSE06 and r²SCAN the H that is given off ends bonded to Si11, and not as a free atom.", "In r²SCAN the step between the relaxed ends differs from its name, as Si6–N290 is bonded at both ends.", "In r²SCAN another route's end, with the products placed otherwise, lies 0.93 eV under this one's, so the barrier from there is that much higher.", "The two paths differ in whether Si131–N290 changes, so some of the functionals' spread may come from that."], "conventions": "The reaction energy is the end's less the start's. Each is this route's own local minimum, with the reactants or the products side by side, and their lowest form can lie well under it. Atoms keep their numbers in the clean stack, but for added ones and the site's own H, which follow those, and z runs across the layers. Each near atom is given in one periodic image, so a bond may cross the cell's edge. An IAO charge is an atom's charge in our DFT code's intrinsic atomic orbitals.", "bonds_in_HSE06": {"broken": ["N290–H293"], "formed": ["Si11–H293", "Si131–N290"]}, "barrier_eV": {"HSE06": 1.49, "HISS": 1.57, "LC-ωPBE": 1.43, "r²SCAN": 1.34, "r²SCAN+rVV10": 1.33, "RPBE": 1.37}, "reverse_barrier_eV": {"HSE06": 0.43, "HISS": 0.5, "LC-ωPBE": 0.6, "r²SCAN": 0.32, "r²SCAN+rVV10": 0.31, "RPBE": 0.21}, "reaction_energy_eV": {"HSE06": 1.06, "HISS": 1.07, "LC-ωPBE": 0.82, "r²SCAN": 1.02, "r²SCAN+rVV10": 1.02, "RPBE": 1.16}, "eV over the neutral dangling bond alone and NH₃ in the gas": {"start": {"HSE06": 0.04, "HISS": 0.09, "LC-ωPBE": 0.34, "r²SCAN": -0.16, "r²SCAN+rVV10": -0.44, "RPBE": 0.52}, "top": {"HSE06": 1.52, "HISS": 1.66, "LC-ωPBE": 1.76, "r²SCAN": 1.18, "r²SCAN+rVV10": 0.89, "RPBE": 1.88}, "end": {"HSE06": 1.1, "HISS": 1.16, "LC-ωPBE": 1.16, "r²SCAN": 0.86, "r²SCAN+rVV10": 0.58, "RPBE": 1.67}}, "agreement_of_the_functionals": {"spread_of_the_barrier": "0.24 eV, or 16% of HSE06's barrier", "all_give_the_reaction_energy_one_sign": true}, "paths": {"HSE06": {"distance_along_it_angstrom": [0.0, 0.61, 1.29, 1.83, 2.36, 3.08, 3.54], "uncorrected_energy_eV": [0.0, 0.06, 1.47, 1.19, 1.12, 1.09, 1.05], "lengths_angstrom": {"Si6–N290": [1.95, 1.98, 1.79, 1.71, 1.73, 1.77, 1.81], "Si11–H293": [2.99, 2.71, 1.89, 1.59, 1.58, 1.58, 1.59], "Si131–N290": [3.29, 3.43, 3.43, 3.18, 2.89, 2.42, 2.13], "N290–H293": [1.02, 1.02, 1.6, 2.31, 2.72, 2.99, 3.06]}}, "r²SCAN": {"distance_along_it_angstrom": [0.0, 0.48, 0.92, 1.36, 1.75, 2.07, 2.41], "uncorrected_energy_eV": [0.0, 0.04, 0.32, 1.33, 1.12, 1.03, 1.0], "lengths_angstrom": {"Si6–N290": [1.97, 1.99, 1.97, 1.8, 1.73, 1.72, 1.72], "Si11–H293": [2.95, 2.75, 2.38, 1.88, 1.6, 1.58, 1.57], "N290–H293": [1.02, 1.02, 1.06, 1.59, 2.12, 2.44, 2.66]}}}, "hydrogen's_vibrations_in_r²SCAN": {"moving_atoms_with_all_others_held": ["H293"], "harmonic_modes_per_cm": {"start": [1028, 1192, 3281], "top": ["1001i", 787, 847], "end": [419, 591, 1661]}, "zero_point_energy_to_add_eV": {"barrier": {"H": -0.24, "D": -0.17}, "reverse_barrier": {"H": -0.064, "D": -0.046}, "reaction_energy": {"H": -0.175, "D": -0.124}}}, "rates": {"about": "Estimates as (kT/h) exp(−barrier/kT), with any zero-point term above, and with no entropy or tunnelling. They are for atoms that already lie as at that end, so the supply of a reactant isn't in them. A barrier under 0.15 eV has none, nor has a path with no top between its ends, or an end that is held or that lies over a dip. The isotope ratio is from the harmonic partition functions of the modes above. An error of 0.1 eV is a factor of 18 at 125 °C, and of 6 at 400 °C.", "forward at 125 °C": {"log10_per_second": {"HSE06": -2.9, "HISS": -3.9, "LC-ωPBE": -2.1, "r²SCAN": -1.0, "r²SCAN+rVV10": -0.9, "RPBE": -1.4}, "spread_in_decades": 3.0, "rate_over_that_with_D_for_every_moving_H": 7.2}, "forward at 400 °C": {"log10_per_second": {"HSE06": 3.8, "HISS": 3.2, "LC-ωPBE": 4.2, "r²SCAN": 4.9, "r²SCAN+rVV10": 5.0, "RPBE": 4.7}, "spread_in_decades": 1.8, "rate_over_that_with_D_for_every_moving_H": 3.1}, "reverse at 125 °C": {"log10_per_second": {"HSE06": 8.3, "HISS": 7.4, "LC-ωPBE": 6.1, "r²SCAN": 9.7, "r²SCAN+rVV10": 9.8}, "spread_in_decades": 3.7, "rate_over_that_with_D_for_every_moving_H": 2.0}, "reverse at 400 °C": {"log10_per_second": {"HSE06": 10.4, "HISS": 9.9, "LC-ωPBE": 9.1, "r²SCAN": 11.2, "r²SCAN+rVV10": 11.3}, "spread_in_decades": 2.2, "rate_over_that_with_D_for_every_moving_H": 1.7}}, "electrons_in_HSE06": {"gap of Si, eV": 1.13, "start": {"iao_charges": {"N290": -0.67, "H291": 0.33, "H292": 0.33, "H293": 0.33, "Si6": 0.19}, "hirshfeld_spins": {"Si6": 0.15, "Si5": 0.08, "Si21": 0.04, "Si22": 0.04}, "localised orbitals over the valence edge of Si": [{"eV": 1.12, "spin": "up", "filling": 1.0, "largest_shares": {"Si6": 0.14, "Si5": 0.09, "Si21": 0.04, "Si22": 0.03}}]}, "top": {"iao_charges": {"N290": -0.76, "H291": 0.31, "H292": 0.31, "H293": 0.05, "Si6": 0.34}, "hirshfeld_spins": {"H293": 0.17, "Si19": 0.11, "N290": 0.11, "Si11": 0.11}, "localised orbitals over the valence edge of Si": [{"eV": 0.56, "spin": "up", "filling": 1.0, "largest_shares": {"H293": 0.17, "Si19": 0.12, "N290": 0.08, "Si11": 0.07}}]}, "end": {"iao_charges": {"N290": -0.8, "H291": 0.32, "H292": 0.31, "H293": -0.1, "Si6": 0.37}, "hirshfeld_spins": {"Si19": 0.18, "H293": 0.15, "Si3": 0.13, "Si11": 0.12}, "localised orbitals over the valence edge of Si": [{"eV": 0.85, "spin": "down", "filling": 0.0, "largest_shares": {"Si19": 0.15, "H293": 0.14, "Si3": 0.11, "Si11": 0.09}}]}}, "ends_in_HSE06": {"start": [{"atom": "N290", "bonds_angstrom": {"H292": 1.014, "H293": 1.02, "H291": 1.024, "Si6": 1.947}, "bond_angles_degrees": [104.5, 105.6, 105.9, 107.0, 115.7, 117.1]}, {"atom": "H291", "bonds_angstrom": {"N290": 1.024}}, {"atom": "H292", "bonds_angstrom": {"N290": 1.014}}, {"atom": "H293", "bonds_angstrom": {"N290": 1.02}}, {"atom": "Si6", "bonds_angstrom": {"N290": 1.947, "Si16": 2.312, "Si9": 2.315, "Si5": 2.434}, "bond_angles_degrees": [93.2, 97.1, 106.8, 108.5, 113.6, 137.0]}], "end": [{"atom": "N290", "bonds_angstrom": {"H292": 1.013, "H291": 1.015, "Si6": 1.813, "Si131": 2.132}, "bond_angles_degrees": [101.0, 103.0, 104.0, 107.1, 108.2, 130.5]}, {"atom": "H291", "bonds_angstrom": {"N290": 1.015}}, {"atom": "H292", "bonds_angstrom": {"N290": 1.013}}, {"atom": "H293", "bonds_angstrom": {"Si11": 1.589}}, {"atom": "Si6", "bonds_angstrom": {"N290": 1.813, "Si16": 2.343, "Si9": 2.355, "Si5": 2.452}, "bond_angles_degrees": [105.2, 106.4, 106.6, 109.2, 110.9, 118.0]}]}, "near_atoms_in_HSE06_angstrom": {"start": {"H293": [-0.08, -0.72, -0.3], "N290": [-0.36, -1.51, -0.88], "Si11": [0.57, 1.86, 1.06], "H291": [-0.89, -1.1, -1.66], "H292": [0.5, -1.88, -1.27], "Si3": [2.36, 0.79, -0.1], "O113": [2.12, 0.0, -1.52], "Si24": [-0.79, 0.52, 2.53], "Si6": [-1.37, -2.66, 0.32], "O180": [0.17, 1.03, -2.69], "Si16": [-2.34, -0.88, 1.42], "O108": [-2.21, 1.76, -0.3], "Si8": [-1.11, 2.96, -0.21], "Si7": [-3.38, 0.68, 0.04], "Si203": [1.69, 0.55, -2.99], "Si9": [0.45, -3.57, 1.44], "O213": [-2.03, -1.06, -3.1], "O117": [-3.78, 0.05, -1.42], "Si257": [-3.19, 0.11, -2.93], "O157": [1.67, -0.71, -3.99], "O276": [-0.19, -3.09, -3.29], "O109": [3.14, -3.55, -0.35], "Si131": [-1.7, -2.53, -3.71], "O111": [1.09, -4.69, -1.49], "Si243": [1.17, -4.04, -2.96], "Si5": [-3.01, -4.44, 0.1], "O194": [2.68, -3.43, -3.09], "O161": [-2.92, -3.43, -3.2]}, "top, those over 0.1 Å from the start": {"H293": [0.0, 0.0, 0.0], "N290": [-0.34, -1.36, -0.77], "Si11": [0.47, 1.59, 0.91], "H291": [-0.8, -0.93, -1.56], "H292": [0.58, -1.64, -1.09], "O113": [2.21, -0.02, -1.58], "Si6": [-1.27, -2.52, 0.24], "O108": [-2.36, 1.86, -0.3]}, "end, those over 0.1 Å from the start": {"H293": [0.12, 0.39, 0.11], "N290": [-0.91, -2.01, -1.48], "Si11": [0.47, 1.7, 0.95], "H291": [-1.06, -1.01, -1.44], "H292": [0.1, -2.08, -1.52], "Si3": [2.43, 0.81, -0.17], "Si6": [-1.45, -2.69, 0.12], "O108": [-2.34, 1.88, -0.28], "Si9": [0.39, -3.52, 1.34], "O213": [-2.13, -0.91, -3.34], "Si257": [-3.24, 0.21, -2.99], "O276": [0.0, -3.16, -3.49], "Si131": [-1.56, -2.45, -3.46], "Si243": [1.26, -4.09, -3.02], "Si5": [-3.08, -4.51, 0.1], "O194": [2.79, -3.5, -3.09], "O161": [-2.79, -3.4, -3.01]}}, "other_routes_in_r²SCAN": ["Its top lies 0.05 eV over the given one's, and in it Si6–N290 doesn't change as named.", "Its top lies 0.47 eV over the given one's, and in it Si6–N290 doesn't change as named."], "run_times": ["r²SCAN relaxation in our DFT code (289 atoms): 156 s on 16 vCPUs (AMD EPYC).", "r²SCAN single point with a search for lower states in our DFT code, 5 runs (288 to 292 atoms): 174 to 236 s each on 32 vCPUs (AMD EPYC).", "sketches of the reaction's routes from a model of springs: 4 s on 2 vCPUs (AMD EPYC).", "searches for saddles and their ends with a learned potential, and not DFT (292 atoms): 120 s on one shared H100.", "r²SCAN single point in our DFT code, 8 runs (292 atoms): 130 to 175 s each on 16 vCPUs (AMD EPYC).", "r²SCAN relaxation of a reaction's end in our DFT code, 17 runs (288 to 292 atoms): 281 to 645 s each on 16 vCPUs (AMD EPYC).", "search of the reaction's routes with the learned potential PET-MAD (292 atoms): 977 s on 16 vCPUs (AMD EPYC).", "r²SCAN elastic band in our DFT code, 3 runs (292 atoms): 1,609 to 2,386 s each on 32 vCPUs (AMD EPYC).", "HSE06 relaxation in our DFT code (289 atoms): 481 s on 32 vCPUs (AMD EPYC).", "HSE06 single point with a search for lower states in our DFT code (289 atoms): 74 s on one H100.", "HSE06 relaxation of a reaction's end in our DFT code, 3 runs (288 to 292 atoms): 40 to 80 s each on one H200.", "HSE06 elastic band in our DFT code (292 atoms): 437 s on one H200.", "HSE06 single point with a search for lower states in our DFT code, 4 runs (288 to 292 atoms): 57 to 90 s each on one H200.", "HISS single point with a search for lower states in our DFT code, 5 runs (288 to 292 atoms): 81 to 118 s each on one H200.", "RPBE single point with a search for lower states in our DFT code, 5 runs (288 to 292 atoms): 114 to 226 s each on 32 vCPUs (AMD EPYC).", "r²SCAN+rVV10 single point with a search for lower states in our DFT code, 5 runs (288 to 292 atoms): 104 to 215 s each on 32 vCPUs (AMD EPYC).", "LC-ωPBE single point with a search for lower states in our DFT code, 4 runs (288 to 292 atoms): 148 to 228 s each on one H200.", "LC-ωPBE single point with a search for lower states in our DFT code (292 atoms): 166 s on one H100.", "r²SCAN displacements of hydrogen in our DFT code, 3 runs (292 atoms): 539 to 706 s each on 16 vCPUs (AMD EPYC)."]}